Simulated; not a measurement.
{"material": "amorphous Ga₀.₇Si₀.₃O₁.₆₅ on InGaAs₂", "family": "amorphous insulators on silicon, germanium and other cubic channels", "design": {"channel": "InGaAs2", "host": "Ga", "guest": "Si", "share": 0.3, "nitrogen": 0}, "what": "one periodic stack of amorphous Ga₀.₇Si₀.₃O₁.₆₅ and InGaAs₂(001), with two interfaces", "formula": "Ga68In24As40O116Si19", "method": "A stack is periodic, with two abrupt interfaces on InGaAs₂(001), and has no native oxide, interlayer, hydrogen or fixed charge. Both of the channel's faces end in Ga and In. The insulator has just enough extra anions to take the electrons of the faces' cut bonds. The channel is an unstrained, ordered cell of eight atoms, and not a random alloy. The insulator was melted and quenched between the faces by the learned potential PET-MAD, with every mass set to 25 u, under restraints that keep the channel whole, its back bonds free of anions, the anions apart and the film unpolarised. Then r²SCAN relaxed it for up to about eight steps at one k-point, with the channel's inner planes held, and lined up the two sides by the potentials at their atoms. The insulator's edges are medians over 6 cells of the glass alone, which PET-MAD quenched and r²SCAN relaxed. They are from PBE0 with 1/ε∞ of exact exchange, in one snapshot of PET-MAD's zero-point and 300 K vibrations. The channel's edges are HSE06's at r²SCAN's lattice, with the valence edge raised as spin–orbit coupling raises r²SCAN's. The code is our DFT code, but for the channel's lattice and spin–orbit shift and the glass's ε∞, which are VASP's.", "check_against_measurements": {"summary": "This method failed its check, against internal photoemission from one group on 12 channels and photoemission from seven groups on silicon. Between channels, a change in the insulator's conduction edge over the channel's valence edge was 0.68 eV off (root mean square), where 0.5 was allowed and predicting no change gives 0.70. A change of insulator was 0.69 eV off for electrons, against 0.64, and 0.87 for holes, against 0.92. Without silica, both were about twice as far off as predicting no change. Against internal photoemission, the conduction edges of insulators other than silica lay 0.5 eV too low on silicon, on average, and 0.5 eV too high on germanium. Barriers for holes were 0.7 eV too high on average, and Al₂O₃'s and HfO₂'s on silicon 0.9 to 2.3 eV too high. Nine of the alloy channels weren't compared, SiGe among them. The channel's gap, which the barrier for electrons subtracts, is unchecked, as are the density, the permittivity and the bonds.", "properties": {}}, "caveats": ["The potential feels no long-range field, and it sets where the ions near the interface end up, and so the interface's dipole. Melting eight pairs again in r²SCAN moved their mean barriers by up to 0.7 eV, and the standard errors leave that out.", "A stack has a gap if r²SCAN gives it over 0.3 eV at its one k-point. The others are averaged in, and the mean is unsound if they are the majority.", "By our own rule, a cell is partly crystallised if its cations' strongest Bragg peak is over half a perfect crystal's. Glassy ones have 0.15 to 0.4 of it, and some lie between.", "The hybrid's gaps of these glasses can miss those of real films by about 2 eV either way. Silica's is 9.9 eV against a measured 8.9 (Afanas'ev and Stesmans, 2000)."], "this_stack": {"electron_barrier_ev": 1.609, "hole_barrier_ev": 3.903, "r2scan_gap_at_one_k_point_ev": 1.16}, "mean_of_all_stacks": {"electron_barrier_ev": 1.882, "hole_barrier_ev": 3.63, "percent_with_a_gap": 100.0}, "partly_crystallised": false, "strongest_bragg_peak_of_the_cations": 0.197, "mean_atom_of_the_channel_faces": {"bonds_to_insulator_anions": 2.188, "bonds_to_insulator_cations": 0.25, "bonds_along_the_face": 0.0, "share_with_under_four_bonds": 0.125}, "largest_force_left_ev_angstrom": 0.043, "quench_ps": 14.7, "structure_from_learned_potential": {"lattice_angstrom": [[11.782, 0.0, 0.0], [0.0, 11.782, 0.0], [0.0, 0.0, 34.062]], "sites_fractional": [["Ga", 0.0236, 0.0226, 0.4294], ["In", 0.2438, 0.2491, 0.4446], ["Ga", 0.9918, 0.482, 0.4262], ["In", 0.2008, 0.6908, 0.4364], ["Ga", 0.5391, 0.0308, 0.4199], ["In", 0.7571, 0.2542, 0.4165], ["Ga", 0.5195, 0.5437, 0.4511], ["In", 0.7083, 0.7323, 0.4417], ["As", 0.1228, 0.3647, 0.3888], ["As", 0.3857, 0.1432, 0.391], ["As", 0.1134, 0.8613, 0.3896], ["As", 0.3836, 0.6177, 0.3948], ["As", 0.6011, 0.3875, 0.3921], ["As", 0.901, 0.1267, 0.3822], ["As", 0.6208, 0.8666, 0.3857], ["As", 0.8791, 0.6345, 0.3929], ["Ga", 0.0079, 0.2547, 0.3425], ["In", 0.2529, 0.9986, 0.3487], ["Ga", 0.9959, 0.7479, 0.3458], ["In", 0.2532, 0.5002, 0.3472], ["Ga", 0.5019, 0.2587, 0.3461], ["In", 0.7538, 0.9991, 0.3448], ["Ga", 0.4924, 0.7448, 0.3469], ["In", 0.7492, 0.502, 0.3486], ["As", 0.1151, 0.125, 0.3026], ["As", 0.385, 0.375, 0.3026], ["As", 0.1151, 0.625, 0.3026], ["As", 0.385, 0.875, 0.3026], ["As", 0.6151, 0.125, 0.3026], ["As", 0.885, 0.375, 0.3026], ["As", 0.6151, 0.625, 0.3026], ["As", 0.885, 0.875, 0.3026], ["Ga", 0.0, 0.0, 0.2594], ["In", 0.25, 0.25, 0.2594], ["Ga", 0.0, 0.5, 0.2594], ["In", 0.25, 0.75, 0.2594], ["Ga", 0.5, 0.0, 0.2594], ["In", 0.75, 0.25, 0.2594], ["Ga", 0.5, 0.5, 0.2594], ["In", 0.75, 0.75, 0.2594], ["As", 0.1151, 0.375, 0.2162], ["As", 0.385, 0.125, 0.2162], ["As", 0.1151, 0.875, 0.2162], ["As", 0.385, 0.625, 0.2162], ["As", 0.6151, 0.375, 0.2162], ["As", 0.885, 0.125, 0.2162], ["As", 0.6151, 0.875, 0.2162], ["As", 0.885, 0.625, 0.2162], ["Ga", 0.0, 0.25, 0.1729], ["In", 0.25, 0.0, 0.1729], ["Ga", 0.0, 0.75, 0.1729], ["In", 0.25, 0.5, 0.1729], ["Ga", 0.5, 0.25, 0.1729], ["In", 0.75, 0.0, 0.1729], ["Ga", 0.5, 0.75, 0.1729], ["In", 0.75, 0.5, 0.1729], ["As", 0.1151, 0.125, 0.1297], ["As", 0.385, 0.375, 0.1297], ["As", 0.1151, 0.625, 0.1297], ["As", 0.385, 0.875, 0.1297], ["As", 0.6151, 0.125, 0.1297], ["As", 0.885, 0.375, 0.1297], ["As", 0.6151, 0.625, 0.1297], ["As", 0.885, 0.875, 0.1297], ["Ga", 0.0068, 0.9956, 0.0863], ["In", 0.2569, 0.246, 0.0869], ["Ga", 0.9985, 0.5036, 0.087], ["In", 0.249, 0.7516, 0.0849], ["Ga", 0.4991, 0.9983, 0.0879], ["In", 0.7542, 0.2494, 0.0865], ["Ga", 0.5029, 0.4978, 0.0855], ["In", 0.7531, 0.7432, 0.0854], ["As", 0.1156, 0.3714, 0.0475], ["As", 0.3806, 0.1126, 0.043], ["As", 0.1314, 0.891, 0.041], ["As", 0.3789, 0.6157, 0.0413], ["As", 0.634, 0.3873, 0.041], ["As", 0.8925, 0.1214, 0.0451], ["As", 0.605, 0.8675, 0.0446], ["As", 0.8937, 0.6287, 0.0405], ["Ga", 0.0296, 0.2267, 0.0027], ["In", 0.2497, 0.0139, 0.9847], ["Ga", 0.0186, 0.7656, 0.9991], ["In", 0.2045, 0.5234, 0.0025], ["Ga", 0.5368, 0.22, 0.0187], ["In", 0.7416, 0.0022, 0.0086], ["Ga", 0.4614, 0.7711, 0.0028], ["In", 0.7982, 0.4846, 0.9906], ["O", 0.3257, 0.4198, 0.8556], ["O", 0.6889, 0.5537, 0.4602], ["Ga", 0.1888, 0.732, 0.5373], ["O", 0.1482, 0.7029, 0.7688], ["Ga", 0.3073, 0.8715, 0.7087], ["O", 0.8655, 0.3017, 0.8334], ["Si", 0.6113, 0.6042, 0.7142], ["O", 0.4886, 0.8389, 0.6033], ["O", 0.2242, 0.9614, 0.7497], ["O", 0.7527, 0.1595, 0.8877], ["O", 0.7984, 0.4659, 0.5789], ["O", 0.4472, 0.4709, 0.4906], ["O", 0.1143, 0.8648, 0.5408], ["Si", 0.6152, 0.8926, 0.6122], ["O", 0.3017, 0.2469, 0.8076], ["Si", 0.4225, 0.014, 0.5016], ["O", 0.858, 0.3944, 0.4465], ["O", 0.6276, 0.13, 0.9888], ["Ga", 0.7535, 0.8173, 0.8529], ["O", 0.9143, 0.2481, 0.5896], ["O", 0.2643, 0.5058, 0.5533], ["O", 0.8544, 0.7033, 0.5471], ["Ga", 0.9409, 0.3957, 0.581], ["O", 0.1136, 0.533, 0.4608], ["Ga", 0.2673, 0.1015, 0.7238], ["O", 0.6524, 0.6406, 0.6113], ["O", 0.9871, 0.5199, 0.8297], ["Ga", 0.4183, 0.4818, 0.8148], ["O", 0.4602, 0.9168, 0.72], ["O", 0.5286, 0.7024, 0.4635], ["O", 0.6588, 0.8632, 0.6552], ["Ga", 0.9929, 0.8883, 0.4991], ["O", 0.0726, 0.8976, 0.8265], ["Ga", 0.7738, 0.7603, 0.6631], ["O", 0.5628, 0.1752, 0.8238], ["Ga", 0.3441, 0.5899, 0.6747], ["Ga", 0.2516, 0.301, 0.6557], ["O", 0.0722, 0.6172, 0.5347], ["Si", 0.8853, 0.5983, 0.8124], ["O", 0.009, 0.8442, 0.7424], ["Ga", 0.006, 0.6037, 0.6441], ["O", 0.177, 0.2165, 0.7018], ["Ga", 0.1132, 0.0061, 0.6589], ["O", 0.535, 0.1508, 0.9106], ["O", 0.5569, 0.1082, 0.6902], ["O", 0.7006, 0.8383, 0.5807], ["Ga", 0.787, 0.6253, 0.5881], ["Ga", 0.056, 0.9755, 0.5756], ["Si", 0.9304, 0.1784, 0.6295], ["O", 0.2609, 0.0029, 0.678], ["O", 0.668, 0.5448, 0.9541], ["Si", 0.8435, 0.8851, 0.9376], ["O", 0.6213, 0.008, 0.7579], ["O", 0.5013, 0.3734, 0.7879], ["O", 0.3811, 0.2255, 0.6663], ["Si", 0.4869, 0.9095, 0.855], ["O", 0.7039, 0.2864, 0.7618], ["O", 0.7832, 0.0089, 0.9487], ["Ga", 0.6802, 0.1649, 0.6244], ["O", 0.1404, 0.6374, 0.6158], ["O", 0.8882, 0.8539, 0.68], ["Ga", 0.3946, 0.5071, 0.8964], ["O", 0.0157, 0.0331, 0.701], ["O", 0.7235, 0.0302, 0.5246], ["O", 0.9234, 0.9439, 0.5464], ["O", 0.3394, 0.7667, 0.75], ["O", 0.5353, 0.4511, 0.5767], ["O", 0.0501, 0.3799, 0.5419], ["O", 0.9574, 0.3434, 0.9752], ["O", 0.8145, 0.1122, 0.6403], ["O", 0.6389, 0.4922, 0.7397], ["O", 0.8672, 0.8752, 0.8893], ["Ga", 0.1543, 0.2587, 0.551], ["Si", 0.2656, 0.2908, 0.8513], ["O", 0.3249, 0.2157, 0.8851], ["O", 0.0344, 0.0846, 0.6194], ["O", 0.3287, 0.5924, 0.7981], ["Ga", 0.6614, 0.0936, 0.8507], ["O", 0.7393, 0.8454, 0.4873], ["O", 0.2949, 0.7553, 0.6708], ["O", 0.2018, 0.307, 0.6019], ["O", 0.8749, 0.6755, 0.6294], ["O", 0.744, 0.8638, 0.8012], ["O", 0.3468, 0.05, 0.9377], ["O", 0.6774, 0.1, 0.4387], ["Ga", 0.2056, 0.7709, 0.627], ["O", 0.6258, 0.9402, 0.8641], ["O", 0.3069, 0.6246, 0.9179], ["O", 0.0996, 0.7386, 0.8938], ["Si", 0.2747, 0.6465, 0.7598], ["O", 0.0275, 0.4645, 0.6186], ["Ga", 0.6736, 0.1521, 0.9365], ["O", 0.7741, 0.0865, 0.8075], ["O", 0.2762, 0.7024, 0.4932], ["Si", 0.601, 0.3681, 0.7522], ["Ga", 0.1438, 0.6277, 0.9241], ["O", 0.121, 0.4718, 0.9355], ["O", 0.9607, 0.2228, 0.7603], ["O", 0.1319, 0.1418, 0.9794], ["O", 0.3391, 0.8363, 0.9744], ["O", 0.52, 0.3164, 0.7179], ["O", 0.1275, 0.6666, 0.9775], ["Ga", 0.0009, 0.3754, 0.8457], ["O", 0.5107, 0.9742, 0.4681], ["Si", 0.4211, 0.7312, 0.5869], ["O", 0.7148, 0.3794, 0.5074], ["O", 0.9721, 0.2551, 0.666], ["O", 0.6066, 0.0325, 0.6034], ["Si", 0.5116, 0.2381, 0.6795], ["Ga", 0.3818, 0.7668, 0.9274], ["O", 0.0545, 0.6245, 0.6925], ["O", 0.6807, 0.4212, 0.8804], ["O", 0.5115, 0.563, 0.6794], ["Ga", 0.611, 0.414, 0.93], ["Ga", 0.4449, 0.2113, 0.7964], ["Si", 0.5199, 0.0388, 0.7288], ["Ga", 0.781, 0.8795, 0.5396], ["Ga", 0.658, 0.5566, 0.8545], ["O", 0.5609, 0.693, 0.7449], ["O", 0.7242, 0.6453, 0.6934], ["O", 0.8857, 0.5352, 0.5002], ["Ga", 0.6119, 0.0994, 0.551], ["O", 0.1317, 0.3027, 0.8529], ["Ga", 0.7948, 0.3118, 0.8846], ["Ga", 0.4225, 0.5095, 0.5406], ["Si", 0.9864, 0.4296, 0.9388], ["O", 0.7196, 0.3075, 0.9436], ["O", 0.4084, 0.6229, 0.6173], ["O", 0.4155, 0.0238, 0.8638], ["O", 0.3888, 0.8925, 0.5211], ["O", 0.9089, 0.539, 0.9466], ["Ga", 0.1518, 0.4699, 0.5107], ["O", 0.3149, 0.0826, 0.4827], ["O", 0.9045, 0.9869, 0.4644], ["Ga", 0.4276, 0.7594, 0.498], ["Ga", 0.6576, 0.6897, 0.9346], ["O", 0.4609, 0.672, 0.5454], ["Ga", 0.0133, 0.6797, 0.738], ["O", 0.4598, 0.4223, 0.9335], ["O", 0.1023, 0.144, 0.4548], ["O", 0.2888, 0.7695, 0.58], ["O", 0.5999, 0.2799, 0.6466], ["O", 0.6678, 0.2307, 0.5735], ["O", 0.6786, 0.6968, 0.8799], ["Ga", 0.8281, 0.2312, 0.7871], ["Si", 0.9294, 0.9281, 0.7157], ["O", 0.2759, 0.4591, 0.65], ["Ga", 0.6727, 0.3804, 0.559], ["O", 0.9432, 0.3648, 0.8986], ["Si", 0.7451, 0.9807, 0.7779], ["Si", 0.7823, 0.4651, 0.4793], ["O", 0.9029, 0.6243, 0.7667], ["O", 0.4788, 0.8779, 0.8093], ["Si", 0.9461, 0.6502, 0.5159], ["Ga", 0.7492, 0.0011, 0.4719], ["O", 0.4402, 0.8082, 0.8815], ["Ga", 0.4867, 0.8098, 0.7637], ["O", 0.4721, 0.1037, 0.533], ["O", 0.2877, 0.5624, 0.7233], ["O", 0.7576, 0.5492, 0.8157], ["O", 0.1163, 0.9309, 0.4692], ["Si", 0.4048, 0.1114, 0.9015], ["Ga", 0.0149, 0.2015, 0.713], ["Ga", 0.5459, 0.5426, 0.6242], ["O", 0.9583, 0.8637, 0.9626], ["O", 0.8871, 0.7178, 0.8388], ["O", 0.9671, 0.7427, 0.4823], ["O", 0.4157, 0.118, 0.7493], ["O", 0.1307, 0.1018, 0.5456], ["Ga", 0.1271, 0.8694, 0.7795], ["O", 0.8347, 0.9887, 0.7421], ["O", 0.1112, 0.8914, 0.6226], ["Ga", 0.0037, 0.8041, 0.8611], ["O", 0.2209, 0.3194, 0.5029], ["Ga", 0.1683, 0.0554, 0.4949], ["Ga", 0.1872, 0.481, 0.6036], ["O", 0.7539, 0.7924, 0.9538], ["O", 0.5002, 0.5501, 0.8551], ["O", 0.5156, 0.7215, 0.954]]}, "structure_after_r2scan": {"lattice_angstrom": [[11.782, 0.0, 0.0], [0.0, 11.782, 0.0], [0.0, 0.0, 34.062]], "sites_fractional": [["Ga", 0.0173, 0.0242, 0.429], ["In", 0.2363, 0.2515, 0.4451], ["Ga", 0.9842, 0.4871, 0.4259], ["In", 0.1931, 0.6969, 0.4366], ["Ga", 0.5317, 0.0337, 0.4197], ["In", 0.7509, 0.257, 0.4163], ["Ga", 0.5075, 0.5568, 0.4524], ["In", 0.701, 0.7389, 0.4423], ["As", 0.1173, 0.3679, 0.3895], ["As", 0.3807, 0.1478, 0.391], ["As", 0.1086, 0.8634, 0.3893], ["As", 0.3793, 0.6247, 0.3956], ["As", 0.5952, 0.3876, 0.3912], ["As", 0.8965, 0.1305, 0.3824], ["As", 0.6164, 0.8701, 0.3859], ["As", 0.8734, 0.6393, 0.3931], ["Ga", 0.0071, 0.2552, 0.3425], ["In", 0.2525, 0.9987, 0.3493], ["Ga", 0.994, 0.7467, 0.3454], ["In", 0.253, 0.4998, 0.3477], ["Ga", 0.502, 0.257, 0.3454], ["In", 0.7534, 0.9991, 0.3449], ["Ga", 0.4923, 0.7457, 0.3466], ["In", 0.7476, 0.5007, 0.3487], ["As", 0.1151, 0.125, 0.3026], ["As", 0.385, 0.375, 0.3026], ["As", 0.1151, 0.625, 0.3026], ["As", 0.385, 0.875, 0.3026], ["As", 0.6151, 0.125, 0.3026], ["As", 0.885, 0.375, 0.3026], ["As", 0.6151, 0.625, 0.3026], ["As", 0.885, 0.875, 0.3026], ["Ga", 0.0, 0.0, 0.2594], ["In", 0.25, 0.25, 0.2594], ["Ga", 0.0, 0.5, 0.2594], ["In", 0.25, 0.75, 0.2594], ["Ga", 0.5, 0.0, 0.2594], ["In", 0.75, 0.25, 0.2594], ["Ga", 0.5, 0.5, 0.2594], ["In", 0.75, 0.75, 0.2594], ["As", 0.1151, 0.375, 0.2162], ["As", 0.385, 0.125, 0.2162], ["As", 0.1151, 0.875, 0.2162], ["As", 0.385, 0.625, 0.2162], ["As", 0.6151, 0.375, 0.2162], ["As", 0.885, 0.125, 0.2162], ["As", 0.6151, 0.875, 0.2162], ["As", 0.885, 0.625, 0.2162], ["Ga", 0.0, 0.25, 0.1729], ["In", 0.25, 0.0, 0.1729], ["Ga", 0.0, 0.75, 0.1729], ["In", 0.25, 0.5, 0.1729], ["Ga", 0.5, 0.25, 0.1729], ["In", 0.75, 0.0, 0.1729], ["Ga", 0.5, 0.75, 0.1729], ["In", 0.75, 0.5, 0.1729], ["As", 0.1151, 0.125, 0.1297], ["As", 0.385, 0.375, 0.1297], ["As", 0.1151, 0.625, 0.1297], ["As", 0.385, 0.875, 0.1297], ["As", 0.6151, 0.125, 0.1297], ["As", 0.885, 0.375, 0.1297], ["As", 0.6151, 0.625, 0.1297], ["As", 0.885, 0.875, 0.1297], ["Ga", 0.0044, 0.9965, 0.086], ["In", 0.2541, 0.2484, 0.0867], ["Ga", 0.998, 0.5034, 0.0868], ["In", 0.2466, 0.7539, 0.0855], ["Ga", 0.4976, 0.9998, 0.0877], ["In", 0.7528, 0.25, 0.0863], ["Ga", 0.504, 0.4967, 0.086], ["In", 0.7504, 0.7464, 0.0857], ["As", 0.1125, 0.372, 0.046], ["As", 0.3768, 0.1127, 0.043], ["As", 0.1276, 0.8901, 0.0405], ["As", 0.3807, 0.619, 0.0429], ["As", 0.6316, 0.3862, 0.0397], ["As", 0.8902, 0.1225, 0.0442], ["As", 0.6021, 0.8689, 0.044], ["As", 0.8924, 0.6319, 0.0412], ["Ga", 0.0261, 0.2264, 0.001], ["In", 0.2478, 0.013, 0.9853], ["Ga", 0.0138, 0.764, 0.9986], ["In", 0.2089, 0.5298, 0.0054], ["Ga", 0.5315, 0.2201, 0.0173], ["In", 0.7364, 0.0059, 0.0084], ["Ga", 0.4577, 0.7731, 0.0027], ["In", 0.7937, 0.4926, 0.9919], ["O", 0.3118, 0.4133, 0.8566], ["O", 0.6776, 0.5597, 0.4591], ["Ga", 0.1758, 0.7366, 0.5376], ["O", 0.1276, 0.698, 0.7693], ["Ga", 0.2863, 0.8655, 0.71], ["O", 0.8486, 0.2968, 0.833], ["Si", 0.591, 0.5964, 0.7135], ["O", 0.4713, 0.8439, 0.6052], ["O", 0.2036, 0.9555, 0.7508], ["O", 0.741, 0.1502, 0.8857], ["O", 0.7819, 0.4702, 0.5788], ["O", 0.4363, 0.4793, 0.4911], ["O", 0.1029, 0.8704, 0.5412], ["Si", 0.5991, 0.8978, 0.6113], ["O", 0.2835, 0.2498, 0.8055], ["Si", 0.4125, 0.0226, 0.5014], ["O", 0.8485, 0.4, 0.4463], ["O", 0.6137, 0.1239, 0.9864], ["Ga", 0.7376, 0.8133, 0.852], ["O", 0.9034, 0.2513, 0.5892], ["O", 0.2497, 0.5105, 0.5535], ["O", 0.8403, 0.7078, 0.5475], ["Ga", 0.924, 0.3998, 0.5808], ["O", 0.1045, 0.5385, 0.4612], ["Ga", 0.2446, 0.0945, 0.725], ["O", 0.6352, 0.6449, 0.6112], ["O", 0.9657, 0.5132, 0.827], ["Ga", 0.4016, 0.4791, 0.8157], ["O", 0.4411, 0.9066, 0.72], ["O", 0.5202, 0.7132, 0.4661], ["O", 0.6471, 0.8701, 0.6538], ["Ga", 0.9821, 0.8935, 0.4993], ["O", 0.0576, 0.8904, 0.8288], ["Ga", 0.7551, 0.762, 0.6632], ["O", 0.5411, 0.1616, 0.8194], ["Ga", 0.3243, 0.5882, 0.6751], ["Ga", 0.2332, 0.3017, 0.6551], ["O", 0.0585, 0.6237, 0.5342], ["Si", 0.8654, 0.5939, 0.81], ["O", 0.9886, 0.845, 0.7447], ["Ga", 0.989, 0.6087, 0.6432], ["O", 0.1599, 0.2122, 0.7026], ["Ga", 0.0939, 0.0043, 0.6595], ["O", 0.5295, 0.134, 0.9028], ["O", 0.5303, 0.0993, 0.6894], ["O", 0.6775, 0.8415, 0.578], ["Ga", 0.7694, 0.6296, 0.5875], ["Ga", 0.0426, 0.9785, 0.5759], ["Si", 0.9173, 0.1816, 0.6292], ["O", 0.2406, 0.9977, 0.6794], ["O", 0.6613, 0.5406, 0.9539], ["Si", 0.833, 0.8788, 0.9376], ["O", 0.6011, 0.001, 0.7568], ["O", 0.4879, 0.3737, 0.7883], ["O", 0.3629, 0.2278, 0.6647], ["Si", 0.4703, 0.8961, 0.8547], ["O", 0.6877, 0.2808, 0.7618], ["O", 0.773, 0.0033, 0.9479], ["Ga", 0.6657, 0.1695, 0.6245], ["O", 0.1226, 0.6394, 0.614], ["O", 0.8703, 0.8512, 0.6819], ["Ga", 0.3824, 0.4987, 0.8976], ["O", 0.9963, 0.0315, 0.7014], ["O", 0.7163, 0.0391, 0.5248], ["O", 0.9105, 0.9461, 0.5472], ["O", 0.3187, 0.7605, 0.751], ["O", 0.5198, 0.4562, 0.5764], ["O", 0.036, 0.3871, 0.5426], ["O", 0.9485, 0.3383, 0.9737], ["O", 0.8005, 0.1171, 0.6398], ["O", 0.6258, 0.4794, 0.7346], ["O", 0.8529, 0.8663, 0.8891], ["Ga", 0.1375, 0.2627, 0.5506], ["Si", 0.2493, 0.2865, 0.8503], ["O", 0.3125, 0.2056, 0.8819], ["O", 0.02, 0.0861, 0.6198], ["O", 0.3056, 0.5838, 0.7987], ["Ga", 0.6302, 0.0911, 0.8535], ["O", 0.7291, 0.8538, 0.4874], ["O", 0.2772, 0.7518, 0.6712], ["O", 0.1826, 0.31, 0.6019], ["O", 0.8554, 0.6774, 0.6296], ["O", 0.7252, 0.859, 0.8003], ["O", 0.3457, 0.0517, 0.9382], ["O", 0.6686, 0.1043, 0.4391], ["Ga", 0.1883, 0.7709, 0.6275], ["O", 0.6074, 0.9309, 0.8637], ["O", 0.2956, 0.6152, 0.9198], ["O", 0.0846, 0.7251, 0.8928], ["Si", 0.2535, 0.6403, 0.7605], ["O", 0.0084, 0.468, 0.6191], ["Ga", 0.6642, 0.1426, 0.9347], ["O", 0.751, 0.0826, 0.808], ["O", 0.266, 0.7128, 0.4938], ["Si", 0.5846, 0.3614, 0.7521], ["Ga", 0.1308, 0.6178, 0.9243], ["O", 0.1077, 0.4634, 0.931], ["O", 0.9411, 0.2194, 0.7601], ["O", 0.129, 0.1394, 0.9788], ["O", 0.3331, 0.8349, 0.9745], ["O", 0.498, 0.3024, 0.7206], ["O", 0.1204, 0.6611, 0.9775], ["Ga", 0.9834, 0.3713, 0.8451], ["O", 0.4949, 0.976, 0.4672], ["Si", 0.4052, 0.7365, 0.5879], ["O", 0.7015, 0.3861, 0.5067], ["O", 0.9604, 0.2565, 0.6659], ["O", 0.5931, 0.0378, 0.6024], ["Si", 0.4914, 0.2318, 0.6802], ["Ga", 0.3709, 0.7566, 0.9286], ["O", 0.0411, 0.6441, 0.6902], ["O", 0.6688, 0.4175, 0.8798], ["O", 0.4914, 0.5583, 0.6786], ["Ga", 0.6039, 0.4104, 0.9303], ["Ga", 0.4252, 0.2107, 0.794], ["Si", 0.4978, 0.0305, 0.7286], ["Ga", 0.7677, 0.8858, 0.5397], ["Ga", 0.6433, 0.5517, 0.8541], ["O", 0.5338, 0.6731, 0.7468], ["O", 0.6991, 0.6505, 0.6935], ["O", 0.8722, 0.5415, 0.5001], ["Ga", 0.6034, 0.1074, 0.5504], ["O", 0.1154, 0.2989, 0.8521], ["Ga", 0.7804, 0.3039, 0.8845], ["Ga", 0.4071, 0.5173, 0.5407], ["Si", 0.975, 0.4249, 0.9375], ["O", 0.7075, 0.2974, 0.941], ["O", 0.3917, 0.6262, 0.6173], ["O", 0.3947, 0.0093, 0.8623], ["O", 0.3805, 0.904, 0.5234], ["O", 0.9016, 0.5368, 0.9463], ["Ga", 0.1385, 0.4738, 0.5106], ["O", 0.3035, 0.0907, 0.4835], ["O", 0.8978, 0.9936, 0.4649], ["Ga", 0.4172, 0.7714, 0.4994], ["Ga", 0.6479, 0.6851, 0.9341], ["O", 0.4462, 0.679, 0.5464], ["Ga", 0.9944, 0.6817, 0.7375], ["O", 0.4523, 0.4135, 0.9335], ["O", 0.0944, 0.1469, 0.4543], ["O", 0.2732, 0.7745, 0.5809], ["O", 0.5839, 0.2773, 0.6494], ["O", 0.655, 0.2387, 0.5742], ["O", 0.6653, 0.6918, 0.8794], ["Ga", 0.8092, 0.2229, 0.7879], ["Si", 0.9103, 0.9277, 0.7172], ["O", 0.2553, 0.4605, 0.6499], ["Ga", 0.6567, 0.3869, 0.5578], ["O", 0.9263, 0.362, 0.8976], ["Si", 0.7239, 0.9784, 0.7783], ["Si", 0.7705, 0.4707, 0.4783], ["O", 0.8844, 0.6175, 0.7639], ["O", 0.4637, 0.8617, 0.8094], ["Si", 0.932, 0.6563, 0.516], ["Ga", 0.7434, 0.0084, 0.4721], ["O", 0.4237, 0.7962, 0.8818], ["Ga", 0.4683, 0.7987, 0.7632], ["O", 0.4666, 0.1165, 0.5303], ["O", 0.2667, 0.5583, 0.7234], ["O", 0.7355, 0.5495, 0.8129], ["O", 0.1076, 0.9335, 0.4698], ["Si", 0.3924, 0.1019, 0.8984], ["Ga", 0.9974, 0.2007, 0.7133], ["Ga", 0.5287, 0.5464, 0.6238], ["O", 0.9494, 0.8599, 0.962], ["O", 0.8705, 0.7132, 0.8365], ["O", 0.9515, 0.7492, 0.4825], ["O", 0.3922, 0.1084, 0.7489], ["O", 0.115, 0.1062, 0.5455], ["Ga", 0.1085, 0.8643, 0.7815], ["O", 0.8144, 0.9894, 0.7426], ["O", 0.0933, 0.8908, 0.623], ["Ga", 0.9866, 0.794, 0.8619], ["O", 0.2059, 0.3235, 0.5035], ["Ga", 0.1572, 0.0594, 0.4951], ["Ga", 0.1687, 0.4828, 0.603], ["O", 0.7446, 0.7857, 0.9542], ["O", 0.4849, 0.5458, 0.8557], ["O", 0.5069, 0.7162, 0.9543]]}, "definitions": "The barrier for holes is the channel's valence edge less the insulator's, and that for electrons is the insulator's conduction edge less the channel's. By our own rule, the glass's valence edge passes over one filled level for every 20 anions, which in oxides usually puts it 0.2 to 0.7 eV under the highest, and with nitrogen can put it further. Its conduction edge passes over up to as many empty levels that are spread over fewer than ten atoms.", "run_times": ["r²SCAN and HSE06 on the channel's crystal in our DFT code (8 atoms): 279 s on 16 vCPUs (AMD EPYC).", "melt, quench and vibrations of the glass with PET-MAD, 6 runs (122 atoms): 1,129 to 1,487 s each on 4 vCPUs (Intel Xeon).", "r²SCAN relaxation of the glass in our DFT code, 6 runs (122 atoms): 143 to 1,063 s each on 16 vCPUs (AMD EPYC, Intel Xeon).", "levels of the glass in our DFT code, once with HSE06 and twice with dielectric-dependent PBE0, 6 runs (122 atoms): 358 to 1,308 s each on 16 vCPUs (AMD EPYC, Intel Xeon).", "melt and quench of the insulator on the channel with PET-MAD, 10 runs (267 atoms): 806 to 2,492 s each on 16 vCPUs (AMD EPYC, Intel Xeon).", "r²SCAN relaxation of the stack in our DFT code, 10 runs (267 atoms): 362 to 891 s each on 16 vCPUs (AMD EPYC, Intel Xeon)."]}